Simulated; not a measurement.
{"formula": "TiTa6Nb", "space_group": "Amm2", "property": "Bader charges", "method": {"name": "r²SCAN, with Bader's analysis of the density", "program": "our DFT code", "known_error": "In our tests on over 100 crystals, our DFT code's and VASP's mean charges of an element differed by 0.01 e in the median, and by about 0.3 e at most, in perchlorates, where our DFT code's match a calculation with all the electrons."}, "notes": ["Sites are numbered by element in the order of the structure's list, and are given only where an element's atoms differ by 0.05 e or more.", "A Bader charge is not an oxidation state: in a salt it's usually smaller, and in an alloy it also counts how the atoms share the space.", "Our own script averages the atoms' charges, and gives any maximum of the density on a bond between two like atoms of a non-metal or metalloid to those atoms.", "Electrons between the atoms, as in an electride, count as an atom's unless the density has a maximum there.", "The values leave out spin–orbit coupling.", "The remaining notes are on the crystal's structure and ground state.", "r²SCAN can give a metal moments that are too large, or that the real one lacks, and can choose the wrong order."], "values": {"mean_charges_e": {"Ti": 0.95, "Ta": -0.16, "Nb": -0.01}, "charges_of_unlike_sites_e": {"Ta1": 0.0, "Ta2": -0.16, "Ta3": -0.16, "Ta4": -0.23}, "mean_basin_volumes_Å3": {"Ti": 11.8, "Ta": 19.0, "Nb": 18.0}}, "structure": {"cell": {"a": 3.3, "b": 9.328, "c": 9.327}, "sites": [["Ti", "2a", 0, 0, 0], ["Ta", "2a", 0, 0, 0.4982], ["Ta", "2b", 0.5, 0, 0.7472], ["Ta", "4d", 0, 0.2496, 0.2494], ["Ta", "4e", 0.5, 0.2485, 0.4995], ["Nb", "2b", 0.5, 0, 0.2502]], "relaxed_in": "r²SCAN", "starting_structure": "a calculated one from the Alexandria database"}, "ground_state": {"method": "r²SCAN", "program": "our DFT code", "energy_above_hull_meV_per_atom": 38, "magnetic_order": "antiferromagnetic"}, "run_times": {"this_property": ["Our DFT code, r²SCAN single point with Bader charges (16 atoms, 320 k-points, spin-polarised): 1.7 min on 16 vCPUs (AMD EPYC)."]}}